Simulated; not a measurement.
{"formula": "ZnGa2O4", "space_group": "Fd-3m", "property": "an insulator's quasiparticle gap, as photoemission measures it", "method": {"name": "G₀W₀, starting from the crystal as relaxed in r²SCAN", "program": "dft", "settings": {"start": "PBE"}, "as_run": ["G₀W₀ from PBE, by the DFT code, on the structure that r²SCAN relaxed in the DFT code, with the screening's full dependence on frequency and without spin–orbit coupling or phonons. G₀W₀'s gap includes the effect of the self-energy's off-diagonal terms."], "by_quantity": ["band gap, least direct gap: G₀W₀ from PBE"], "in_general": "One step of many-body perturbation theory corrects a starting functional's band edges for screened exchange and correlation. Excitons, phonons and spin–orbit coupling, which usually lower absorption edges, are left out. Started from r²SCAN it averaged 0.1 eV above 24 simple solids' measured gaps, and started from HSE06 0.3, scattering by 0.2. Those tests extrapolated the basis, where this calculation takes the DFT code's correction for it, and their errors needn't hold where compact d or f levels form a band edge. None of these tests had the self-energy's off-diagonal terms. The DFT code calculates the quasiparticle levels. Our own scripts extrapolate them in k-points, apply the DFT code's correction for the incomplete basis and the effect of its off-diagonal terms, interpolate the corrections onto the crystal's denser bands, and for heavy atoms may estimate spin–orbit coupling from its effect in r²SCAN.", "caveats": ["One step of GW depends on its start. From PBE it usually leaves gaps too narrow, most with shallow filled d levels, or where it more than doubles PBE's gap."]}, "caution": "Some of these results are doubtful; see the notes after them.", "structure": {"origin_choice": 2, "cell": {"a": 8.328}, "sites": [["Zn", "8a", 0.125, 0.125, 0.125], ["Ga", "16d", 0.5, 0.5, 0.5], ["O", "32e", 0.2616, 0.2616, 0.2616]], "relaxed_in": "r²SCAN", "starting_structure": "a calculated one from the Materials Project"}, "values": {"band_gap_by_G₀W₀_from_PBE_in_eV": 4.82, "least_direct_gap_by_G₀W₀_from_PBE_in_eV": 5.0, "excess_of_the_least_direct_gap_over_the_band_gap_by_G₀W₀_from_PBE_in_eV": 0.19}, "notes_on_the_results": {"notes": ["G₀W₀ from PBE, by the DFT code, on the structure that r²SCAN relaxed in the DFT code, with the screening's full dependence on frequency and without spin–orbit coupling or phonons. G₀W₀'s gap includes the effect of the self-energy's off-diagonal terms.", "Band gap by G₀W₀: 4.82 eV, indirect, from a point near k = (0.5, 0.5, 0) to Γ. The least direct gap is 5.00 eV, at Γ. Here k is in the reciprocal axes of the conventional cell.", "In PBE, G₀W₀'s two edge states lie 2.64 eV apart. With bare exact exchange in place of PBE's exchange and correlation they would lie 12.8 eV apart, so screening and the bands' mixing together take back 8.0 eV. The quasiparticles' weights Z are 0.77 at the top and 0.83 at the bottom.", "Convergence: 64 k-points, with the screening and the empty bands cut off at 100 eV, give an unconverged 4.36 eV between the two states that form the edges once the basis is corrected, but before the bands mix. Extrapolating the mesh, from 16 and 64 points, changes that by 0.00 eV. The DFT code's own correction for the incomplete basis, taken from two further runs on that finer mesh, one without it and one with it and with the program's own choice of bands and screening cutoff, changes it by +0.52 eV. The self-energy's off-diagonal terms, which let the bands mix, are from one more run on that mesh, and change the gap by −0.07 eV. The numerical error is about ±0.25 eV, mostly from the basis. That error's share from the basis isn't measured for this crystal, but is taken as 40% of the correction, and at least 0.25 eV. That of the mixing isn't estimated, and is left out.", "Where PBE mixes Zn's filled 3d levels into the valence top, the off-diagonal terms can undo part of that and raise the top, though no second code has checked by how much. The weights Z, the gaps between the same states and any remark on the bands' order are for the states before they mix. The compact d levels of Zn converge very slowly with the basis in GW, so where they form a band edge, the gap rests on the DFT code's correction for that basis, and may be off by a few tenths of an eV. But its accuracy isn't established for Zn, where the error may be larger. Spin–orbit coupling changes r²SCAN's gap by under 0.02 eV.", "The self-energy's off-diagonal terms, which G₀W₀ usually leaves out, are included here."], "on_the_method": {"caveats": ["Where PBE mixes Zn's filled 3d levels into the valence top, the off-diagonal terms can undo part of that and raise the top, though no second code has checked by how much. The weights Z, the gaps between the same states and any remark on the bands' order are for the states before they mix. The compact d levels of Zn converge very slowly with the basis in GW, so where they form a band edge, the gap rests on the DFT code's correction for that basis, and may be off by a few tenths of an eV. But its accuracy isn't established for Zn, where the error may be larger.", "The self-energy's off-diagonal terms, which G₀W₀ usually leaves out, are included here.", "The numerical error is about ±0.25 eV, mostly from the basis. That error's share from the basis isn't measured for this crystal, but is taken as 40% of the correction, and at least 0.25 eV. That of the mixing isn't estimated, and is left out."], "uncertainty_of_the_calculation": {"band gap": "0.25 eV"}}}, "run_times": {"this_calculation": ["G₀W₀@PBE quasiparticle energies with their ground state, 2 runs (14 atoms, 390 bands, 100 eV screening cutoff): 25 s (16 k-points) and 5.7 min (4×4×4 k-mesh) on 4 vCPUs (AMD EPYC).", "G₀W₀@PBE quasiparticle energies without the basis correction, with their ground state (14 atoms, 4×4×4 k-mesh, 390 bands, 100 eV screening cutoff): 89 s on 4 vCPUs (Intel Xeon).", "G₀W₀@PBE quasiparticle energies with the basis correction, with their ground state (14 atoms, 4×4×4 k-mesh, 276 bands, 100 eV screening cutoff): 1.8 min on 4 vCPUs (Intel Xeon).", "G₀W₀@PBE quasiparticle energies with the basis correction and off-diagonal terms, with their ground state (14 atoms, 4×4×4 k-mesh, 276 bands, 100 eV screening cutoff): 39 s on 4 vCPUs (Intel Xeon).", "r²SCAN single point with band energies, 2 runs (14 atoms, 4×4×4 k-mesh): 2 s (bands at 4 k-points) and 3 s (bands at 2 k-points) on 4 vCPUs (Intel Xeon).", "r²SCAN+SOC single point with band energies (14 atoms, 4×4×4 k-mesh, with a search for the band edges over many further k-points): 44 s on 16 vCPUs (Intel Xeon).", "Together these used 52 vCPU-minutes."]}}